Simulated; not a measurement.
{"formula": "Zr2Pt2Zn15", "space_group": "R-3m", "property": "optical response and colour of a metal", "method": {"name": "r²SCAN", "program": "dft", "known_error": "In our tests on 21 metals, its reflectance near 633 nm missed the measured one by 4 percentage points in the median, but by 19 to 28 in copper, TiN and AuAl₂, and in an earlier test by 38 in VN."}, "notes": ["The spectrum is that of independent particles, without local fields or spin–orbit coupling. The free electrons' damping isn't calculated, but taken as 0.1 eV. The transitions between bands are smeared by 0.1 eV, and their lifetimes, which would smooth peaks and dips, are left out.", "A reflectance is a flat surface's at normal incidence, and the colour is that of its mirror reflection in daylight. They and ε are means over polarisations. The film is free-standing and has that mean ε, and the sunlight is AM1.5G. The sphere is far smaller than the wavelength, and a value for a range is a mean over photon energy. The dip is the lowest clear local minimum from 390 to 750 nm, and its place is only rough.", "The lowest plasmon is taken as the first energy at which ε₁ rises through zero with an ε₂ under 2, or under 5 if that zero is sharp. The strongest peak of energy loss can lie far higher. Over 8 eV ε₁ often grazes zero, so the plasmon can be many eV wide, and another zero could have counted. Its energy hasn't been tested against measurement."], "structure": {"cell": {"a": 8.728, "c": 12.8}, "sites": [["Zr", "6c", 0, 0, 0.3386], ["Pt", "6c", 0, 0, 0.1149], ["Zn", "9d", 0.5, 0, 0.5], ["Zn", "18f", 0.2912, 0, 0], ["Zn", "18h", 0.161, 0.839, 0.4828]], "relaxed_in": "r²SCAN", "starting_structure": "a calculated one from the Alexandria database"}, "values": {"unscreened_plasma_energy_of_free_electrons_eV": 3.41, "least_unscreened_plasma_energy_over_polarisations_eV": 3.29, "polarisation_of_plasmon_and_onset": "along c", "lowest_plasmon_eV": 13.86, "interband_onset_eV": null, "reflectance_percent": {"450 nm": 43, "550 nm": 50, "633 nm": 55, "650 nm": 57}, "permittivity_at_633_nm": {"ε1": -3.5, "ε2": 17}, "dip_in_reflectance": {"wavelength_nm": 450, "reflectance_percent": 43}, "interband_ε2": {"0.5 eV": 113, "0.75 eV": 71, "1 eV": 46, "1.25 eV": 30, "1.5 eV": 25, "2 eV": 16, "3 eV": 18, "5 eV": 8.3}, "plasmonic_quality_−ε1/ε2_at_633_nm": 0.21, "colour_CIELAB": {"L*": 76, "a*": 1, "b*": 7, "C*": 7}, "sunlight_absorbed_by_an_opaque_piece_percent": 39, "daylight_through_a_10_nm_film_percent": 28, "width_of_hyperbolic_range_eV": 0.0, "absorption_of_a_small_sphere_in_water_um2_per_um3": {"400 to 700 nm": 15, "700 to 1350 nm": 4.9}, "mean_interband_ε2_from_800_to_2500_nm": 51}, "ground_state": {"method": "r²SCAN", "program": "dft", "energy_above_hull_meV_per_atom": 38, "magnetic_order": "none"}, "notes_on_the_results": {"notes": ["The free electrons' plasma energy is 3.41 eV (3.3 across c and 3.7 along c). The plasmon is given for light polarised along c, where the crystal conducts best. That polarisation's ε₁ first rises through zero at 2.23 eV, but with an ε₂ of 15 that is too damped to count as a plasmon. The lowest zero that is sharp, or has little loss, is the plasmon at 13.86 eV.", "Up to 8 eV, the mean ε₂ of the transitions between bands has a local peak of 19 at 3.4 eV. For light polarised along c, the ε₂ of the transitions between bands is already over 1 at 0.3 eV, the lowest energy that is looked at, so no onset is given. A clear window, in which it stays under 1 just above the plasmon, is looked for only where the plasmon lies under 5 eV.", "At 633 nm, depending on the polarisation, it reflects 54% across c and 58% along c, a contrast of 4 points.", "Between 0.5 and 5 eV, a small sphere of it in water absorbs with its most prominent peak at 2.60 eV, where its cross-section for each volume is 18 μm² per μm³ and ε is 0.22 + 13i for the polarisation that absorbs most. By 5 eV that cross-section has risen further, to 60. The sphere's plasmon needs ε₁ near −3.5 and a small ε₂.", "From 2.45 eV to 2.58 eV, ε₁ is negative for one polarisation and positive for another. But to count as hyperbolic it has to be larger in size than ε₂ in both, and no such range is 0.05 eV wide. Within that stretch it comes nearest at 2.52 eV, where ε is 0.76 + 14i across c and −0.73 + 14i along c."]}, "run_times": {"this_property": ["r²SCAN single point with independent-particle optics (19 atoms, 200 k-points, 227 bands, k·p interpolation between the k-points): 3.0 min on 4 vCPUs (Intel Xeon)."]}}